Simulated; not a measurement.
{"formula": "Y5ScIn4", "space_group": "P4/mmm", "property": "orbital make-up of the electronic states", "method": {"name": "r²SCAN, with Löwdin's projections of the states", "program": "our DFT code", "known_error": "In our tests on 61 crystals, our DFT code and VASP agreed within 0.05 eV on a centre and 1 point on a share nine times in ten, but another choice of orbitals often changes a share by 10 to 60% of itself, and typically moves a centre by 0.1 eV, or by 0.3 for an early metal's d and 0.7 for a metal's p."}, "notes": ["Our DFT code projects the states on free atoms' orbitals, made orthogonal by Löwdin's method, and our own script averages over energy, so counts and shares are approximate.", "A shell's centre is the mean energy of the middle 80% of its filled states, over all its element's atoms, and its marks are the means around their 10% and 90% points. Its count includes its share of the bonds, so a formally empty shell has one too.", "Energies are from the Fermi level, and states are counted down to −17 eV. A shell may have gaps between its marks, so its centre is a mean and needn't be a level. Weight in a distant band can pull a mark far out, and the centre too.", "Densities of states are of both spins, and are converged to about 5%, except beside narrow peaks and in dips. Those at the Fermi level are averaged over about 0.1 eV, so beside a steep edge they take in its tail.", "The rest of the states lies in shells that aren't named, such as most elements' outer s, or in no orbital, as between the atoms. Most metals' empty p shells aren't projected on, so their neighbours' counts and shares take in part of that weight.", "The d shells of Y and Sc are wide enough to take in part of the neighbours' states, so their weight in the filled states and at the Fermi level can be too high.", "These states are calculated without spin–orbit coupling, which would split In 5p.", "The remaining notes are on the crystal's structure and ground state.", "r²SCAN can give a metal moments that are too large, or that the real one lacks, and can choose the wrong order."], "caution": "The crystal's structure or ground state is in some doubt; see the notes after the results.", "values": {"filled_shells": {"Y 4d": {"electrons_per_atom": 2.1, "centre_eV": -1.68, "lower_mark_eV": -5.2, "upper_mark_eV": -0.3}, "Sc 3d": {"electrons_per_atom": 1.7, "centre_eV": -0.75, "lower_mark_eV": -2.0, "upper_mark_eV": -0.2}, "In 5s": {"electrons_per_atom": 1.2, "centre_eV": -5.83, "lower_mark_eV": -7.2, "upper_mark_eV": -3.2}, "In 5p": {"electrons_per_atom": 2.3, "centre_eV": -2.09, "lower_mark_eV": -5.0, "upper_mark_eV": -0.6}}, "states_at_the_fermi_level_per_eV_per_atom": 0.5, "mean_states_per_eV_per_atom_in_ranges_from_the_fermi_level": {"−1.5 to 0 eV": 0.73, "−0.3 to 0 eV": 0.75, "0 to 0.3 eV": 0.45, "0 to 1.5 eV": 1.04}, "shares_at_the_fermi_level_percent": {"Y 4d": 60, "In 5p": 16, "Sc 3d": 14, "In 5s": 2, "the rest": 7}, "states_at_the_fermi_level_per_eV_per_atom_of_its_element": {"Y 4d": 0.6, "Sc 3d": 0.72, "In 5s": 0.03, "In 5p": 0.2}}, "structure": {"cell": {"a": 3.756, "c": 19.174}, "sites": [["Y", "1a", 0, 0, 0], ["Y", "2g", 0, 0, 0.1969], ["Y", "2g", 0, 0, 0.3931], ["Sc", "1d", 0.5, 0.5, 0.5], ["In", "2h", 0.5, 0.5, 0.0986], ["In", "2h", 0.5, 0.5, 0.2974]], "relaxed_in": "r²SCAN", "starting_structure": "a calculated one from the Alexandria database"}, "ground_state": {"method": "r²SCAN", "program": "our DFT code", "energy_above_hull_meV_per_atom": 92, "magnetic_order": "antiferromagnetic"}, "notes_on_the_results": {"notes": ["Within 1.5 eV of the Fermi level the density of states, per eV and atom and averaged over about 0.1 eV, is highest (1.73) at +0.75 eV. Within 1.5 eV of the Fermi level it is lowest (0.45) at +0.15 eV.", "The remaining notes are on the crystal's structure and ground state.", "Against the structure on which the magnetic orders were first compared, the lowest one's relaxation strains the crystal by up to 2.2% and shifts atoms by up to 0.09 Å."]}, "run_times": {"this_property": ["Our DFT code, r²SCAN single point with density of states, 2 runs (40 atoms, 300 k-points, 972-point k-mesh for the density of states, spin-polarised): 22 to 24 min each on 16 vCPUs (AMD EPYC)."]}}